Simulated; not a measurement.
{"formula": "SrCa3Ge2", "space_group": "Pmc2_1", "property": "Raman spectrum", "method": {"name": "harmonic modes at Γ, from force constants, Born charges and Raman tensors by perturbation theory in r²SCAN, with Placzek's formula for a powder's areas at 532 nm and 300 K, off resonance", "program": "The DFT code, with our own scripts for the modes, their symmetries and their areas", "known_error": "In our tests on 40 insulators, half of 110 measured Raman lines were met within 1.4%, and nine in ten within 7%."}, "notes": ["Strongest means of largest area. Widths aren't calculated, and a narrow line may stand taller.", "Only a few kinds of bond are examined in naming a mode's motion, so it may also stretch others.", "Stability away from Γ wasn't calculated."], "caution": "Some of these results are doubtful; see the notes after them.", "structure": {"cell": {"a": 4.894, "b": 9.051, "c": 7.909}, "sites": [["Sr", "2a", 0, 0.071, 0], ["Ca", "2a", 0, 0.33, 0.3693], ["Ca", "2b", 0.5, 0.1798, 0.6684], ["Ca", "2b", 0.5, 0.4262, 0.0429], ["Ge", "2a", 0, 0.3563, 0.7557], ["Ge", "2b", 0.5, 0.1489, 0.2795]], "relaxed_in": "r²SCAN", "starting_structure": "a calculated one from the Alexandria database"}, "values": {"lines_allowed_by_symmetry": 33, "strongest_line_cm-1": null, "strongest_line_percent_of_area": null, "strongest_line_efficiency_1e-9_per_cm_per_sr": null, "total_efficiency_1e-9_per_cm_per_sr": null, "lines": [{"frequency_cm-1": 73, "symmetry": "A2", "area_percent_of_strongest": null, "kinetic_energy_and_motion": "Ge 52%, Sr 32%, Ca 16%"}, {"frequency_cm-1": 76, "symmetry": "A1", "area_percent_of_strongest": null, "kinetic_energy_and_motion": "Sr 58%, Ca 23%, Ge 19%"}, {"frequency_cm-1": 80, "symmetry": "B2", "area_percent_of_strongest": null, "kinetic_energy_and_motion": "Ge 37%, Ca 35%, Sr 29%"}, {"frequency_cm-1": 84, "symmetry": "A1", "area_percent_of_strongest": null, "kinetic_energy_and_motion": "Ge 39%, Sr 38%, Ca 23%"}, {"frequency_cm-1": 84, "symmetry": "B1", "area_percent_of_strongest": null, "kinetic_energy_and_motion": "Ca 51%, Ge 33%, Sr 16%; stretches Ca–Ge"}, {"frequency_cm-1": 89, "symmetry": "A2", "area_percent_of_strongest": null, "kinetic_energy_and_motion": "Ge 47%, Sr 44%"}, {"frequency_cm-1": 103, "symmetry": "B1", "area_percent_of_strongest": null, "kinetic_energy_and_motion": "Sr 55%, Ge 42%"}, {"frequency_cm-1": 105, "symmetry": "A1", "area_percent_of_strongest": null, "kinetic_energy_and_motion": "Ca 50%, Ge 30%, Sr 21%"}, {"frequency_cm-1": 106, "symmetry": "B2", "area_percent_of_strongest": null, "kinetic_energy_and_motion": "Ca 57%, Sr 38%"}, {"frequency_cm-1": 107, "symmetry": "A2", "area_percent_of_strongest": null, "kinetic_energy_and_motion": "Ge 68%, Sr 18%"}, {"frequency_cm-1": 108, "symmetry": "A1", "area_percent_of_strongest": null, "kinetic_energy_and_motion": "Ge 40%, Ca 31%, Sr 29%"}, {"frequency_cm-1": 113, "symmetry": "B2", "area_percent_of_strongest": null, "kinetic_energy_and_motion": "Ge 52%, Sr 42%"}, {"frequency_cm-1": 119, "symmetry": "A2", "area_percent_of_strongest": null, "kinetic_energy_and_motion": "Ca 93%; stretches Ca–Ge"}, {"frequency_cm-1": 123, "symmetry": "A1", "area_percent_of_strongest": null, "kinetic_energy_and_motion": "Ge 78%"}, {"frequency_cm-1": 124, "symmetry": "A1", "area_percent_of_strongest": null, "kinetic_energy_and_motion": "Ca 68%, Ge 30%; stretches Ca–Ge"}, {"frequency_cm-1": 127, "symmetry": "B1", "area_percent_of_strongest": null, "kinetic_energy_and_motion": "Ge 60%, Ca 40%"}, {"frequency_cm-1": 129, "symmetry": "B2", "area_percent_of_strongest": null, "kinetic_energy_and_motion": "Ge 90%"}, {"frequency_cm-1": 134, "symmetry": "B2", "area_percent_of_strongest": null, "kinetic_energy_and_motion": "Ge 50%, Ca 34%, Sr 16%"}, {"frequency_cm-1": 140, "symmetry": "B2", "area_percent_of_strongest": null, "kinetic_energy_and_motion": "Ge 59%, Ca 23%, Sr 18%"}, {"frequency_cm-1": 147, "symmetry": "A1", "area_percent_of_strongest": null, "kinetic_energy_and_motion": "Ge 68%, Ca 30%"}, {"frequency_cm-1": 162, "symmetry": "B2", "area_percent_of_strongest": null, "kinetic_energy_and_motion": "Ca 56%, Ge 35%"}, {"frequency_cm-1": 164, "symmetry": "A1", "area_percent_of_strongest": null, "kinetic_energy_and_motion": "Ca 81%, Ge 18%; stretches Ca–Ge"}, {"frequency_cm-1": 167, "symmetry": "B2", "area_percent_of_strongest": null, "kinetic_energy_and_motion": "Ca 95%"}, {"frequency_cm-1": 185, "symmetry": "A1", "area_percent_of_strongest": null, "kinetic_energy_and_motion": "Ca 78%"}, {"frequency_cm-1": 188, "symmetry": "B2", "area_percent_of_strongest": null, "kinetic_energy_and_motion": "Ca 80%"}, {"frequency_cm-1": 191, "symmetry": "A2", "area_percent_of_strongest": null, "kinetic_energy_and_motion": "Ca 80%, Ge 19%; stretches Ca–Ge"}, {"frequency_cm-1": 196, "symmetry": "B1", "area_percent_of_strongest": null, "kinetic_energy_and_motion": "Ca 81%, Ge 18%; stretches Ca–Ge"}, {"frequency_cm-1": 201, "symmetry": "A1", "area_percent_of_strongest": null, "kinetic_energy_and_motion": "Ca 80%, Ge 19%; stretches Ca–Ge"}, {"frequency_cm-1": 203, "symmetry": "B2", "area_percent_of_strongest": null, "kinetic_energy_and_motion": "Ca 84%; stretches Ca–Ge"}, {"frequency_cm-1": 204, "symmetry": "A2", "area_percent_of_strongest": null, "kinetic_energy_and_motion": "Ca 88%; stretches Ca–Ge"}, {"frequency_cm-1": 206, "symmetry": "A1", "area_percent_of_strongest": null, "kinetic_energy_and_motion": "Ca 91%; stretches Ca–Ge"}, {"frequency_cm-1": 214, "symmetry": "B1", "area_percent_of_strongest": null, "kinetic_energy_and_motion": "Ca 90%; stretches Ca–Ge"}, {"frequency_cm-1": 219, "symmetry": "B2", "area_percent_of_strongest": null, "kinetic_energy_and_motion": "Ca 90%; stretches Ca–Ge"}], "optical_modes_by_where_symmetry_allows_them": {"Raman": "6A2", "Raman and infrared": "11A1 + 5B1 + 11B2"}, "mean_electronic_permittivity": 12.6}, "ground_state": {"method": "r²SCAN", "program": "dft", "energy_above_hull_meV_per_atom": 6, "magnetic_order": "none"}, "notes_on_the_results": {"notes": ["In r²SCAN the least direct gap is only 0.70 eV, just under our limit of 0.7 eV, below which a response of third order depends strongly on the gap, and may not be converged. So the lines' areas are unsettled, and nothing that rests on them counts as a value.", "By the unsettled areas, the line of largest area, at 201 cm⁻¹ and of symmetry A1, has an efficiency of 1738 × 10⁻⁹ per cm and steradian, and 15% of the area of all the transverse lines. Together, they have 11530 × 10⁻⁹ per cm and steradian.", "The line at 84 cm⁻¹ is 89% as strong as the strongest, so a small error could make them change places.", "In the vibration at 201 cm⁻¹, with the largest move of an atom taken as 0.1 Å, the first-order changes of length include −0.09 to +0.13 Å for Ca–Ge (2.98 to 3.56 Å long, and changing most at 2.98) and −0.02 to +0.01 Å for Sr–Ge (3.23 to 3.60 Å long, and changing most at 3.23).", "For the three strongest lines by the unsettled areas, the sites with at least 15% of the kinetic energy are: Ca1 (49%), Ca2 (24%) and Ge1 (19%) in the A1 line at 201 cm⁻¹; Sr (38%) and Ge2 (25%) in the A1 line at 84 cm⁻¹; Ca2 (62%) in the A1 line at 185 cm⁻¹. An element's sites are numbered in the structure's order.", "With a least direct gap of only 0.70 eV in r²SCAN, the Raman strengths are rough, and in our test a gap of 1.2 eV gave ZnO the wrong strongest line. They grow fast as a gap narrows, so any error in the gap shows in them, and a laser of 2.33 eV that is near the real gap, or above it, gives other strengths, by resonance.", "Polar modes are given at their transverse frequencies, with only the Raman area that is scattered within about 15 cm⁻¹ of those. Their longitudinal and oblique waves scatter at other frequencies, up to 225 cm⁻¹, and are left out of the lines, the total and the shares.", "The remaining notes are on the crystal's structure and ground state.", "At its size, the gap in r²SCAN is typically 20 to 40% too narrow, by our tests, and can be under half the real one."]}, "run_times": {"this_property": ["r²SCAN DFPT Γ-point phonons, permittivity and Born charges with their ground state (12 atoms, 108 k-points, further k-points of its own for the field's response): 2.1 min on 16 vCPUs (AMD EPYC).", "r²SCAN DFPT Raman tensors and χ⁽²⁾ with their ground state (12 atoms, 45 k-points, 270-point k-mesh for the density and further k-points of its own for the field's response): 28 min on 16 vCPUs (Intel Xeon).", "Together these used 7.9 vCPU-hours."]}}